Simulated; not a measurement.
{"material": "V(110) on Al₂O₃(0001) (corundum structure)", "family": "metal films on oxides and halides", "design": {"metal": "V(110)", "substrate": "Al2O3(0001)"}, "interface": "V(110) on Al₂O₃(0001) (corundum structure)", "metal_structure": "bcc", "model": "A clean film on a clean face, at 0 K. It is strained to a common cell with at least six of its atoms to a layer, and never to a smaller one or a multiple of that, even where the two lattices match, so it usually meets the face at many different sites. The work of adhesion is the work to part them, or twice the metal's surface energy if that is less. The contact angle follows from it by the Young–Dupré equation.", "method": "r²SCAN+rVV10 with PAW at 450 eV, in the DFT code. The learned potential PET-MAD searched for the face's reconstruction and the film's placing, and DFT relaxed the lowest that it found, with the ceramic's lower half held and the film's outer layers rigid. There is no dipole correction. Each material's crystal and surface energy, and an insulator's band edges, were calculated once beforehand, and aren't among this design's timed runs.", "check_against_measurements": {"summary": "The work of adhesion was compared with published wetting, mostly read at second hand (Harding 1970, Ogino 1973, Li 1992, Gladkikh 2015, and others). Nearly all is of liquid drops, whose works were divided by 0.78, the median ratio of the liquids' measured tensions to the calculated surface energies. On 46 pairs, changes were 0.73 J/m² off, against 0.84 for predicting none, but changes of substrate alone were no better than predicting none, and Fe, Co and Ni on silica came out about 1 J/m² too low. So the least change is supported only for a change of metal. A single contact angle, fitted to all pairs, does better, at 0.60. Pairs that reacted in the laboratory were left out, though some are allowed here, such as Ti on MgO. The angle was not scored, and the height and the barrier are unchecked. Three pairs that were found later, on Y₂O₃ and BaTiO₃, were missed by 0.4 to 0.6 J/m², and leave those figures nearly as they are. Only 16 of the listed crystals were compared, so the rest are unchecked, as are films of Sb, Bi and compounds.", "properties": {"work of adhesion": {"bar": "missed, with an error in a change of 0.73 J/m² where at most 0.45 was allowed, and 73% of signs right where 80% were needed", "least_change_taken_as_resolved": "0.8 J/m²"}}, "failed": {"a work of adhesion's change between two substrates": "an error in a change of 0.68 J/m², against a bar of 0.45 and 0.60 for predicting no change"}}, "work_of_adhesion_J_per_m2": 2.0, "work_to_part_J_per_m2": 2.0, "work_to_part_before_sides_relax_J_per_m2": 2.86, "work_to_part_by_PET_MAD_J_per_m2": 1.66, "given_back_as_sides_relax_J_per_m2": {"film": 0.42, "ceramic": 0.45}, "contact_angle_degrees": 108, "metal_surface_energy_J_per_m2": 2.92, "ceramic_surface_energy_mean_of_both_faces_J_per_m2": 2.13, "first_layer_above_highest_ceramic_atom_angstrom": 1.92, "first_layer_to_nearest_ceramic_atom": {"V–Al": {"least_angstrom": 2.49, "mean_angstrom": 2.66, "film_atoms": 13, "film_atoms_near_the_least": 11, "near_means_within_angstrom": 0.35}, "V–O": {"least_angstrom": 2.2, "mean_angstrom": 2.53, "film_atoms": 13, "film_atoms_near_the_least": 9, "near_means_within_angstrom": 0.35}}, "in_the_top_angstrom_of_a_cell_of_the_bare_face": "1 Al and 3 O", "area_angstrom2": 78.2, "film_principal_strains": [0.0024, -0.0413], "angle_as_laid_between_film_shortest_in_plane_bond_and_face_shortest_repeat_degrees": 21.8, "k_mesh": [5, 2, 1], "electron_barrier_with_HSE06_edges_eV": 3.89, "ceramic_HSE06_gap_on_its_mesh_eV": 8.16, "barrier_range_over_the_middle_atoms_eV": 0.27, "barrier_definition": "The bulk's HSE06 conduction edge, lined up on the electrostatic potential at the slab's middle atoms, less the slab's r²SCAN+rVV10 Fermi level. The range is the span of those atoms' line-ups. That span is between single sites of a thin, relaxed slab, and isn't the mean's error. In 173 test designs the innermost atoms alone moved the mean by at most about 0.25 eV.", "bulk_HSE06_and_r2SCAN_edges_seconds_on_16_CPUs": 27, "structure_relaxed_by_PET_MAD": {"cell_angstrom": [[4.752, 0.0, 0.0], [0.0, 16.462, 0.0], [0.0, 0.0, 26.52]], "elements": ["Al", "Al", "Al", "Al", "O", "O", "O", "O", "O", "O", "O", "O", "O", "O", "O", "O", "Al", "Al", "Al", "Al", "Al", "Al", "Al", "Al", "O", "O", "O", "O", "O", "O", "O", "O", "O", "O", "O", "O", "Al", "Al", "Al", "Al", "Al", "Al", "Al", "Al", "O", "O", "O", "O", "O", "O", "O", "O", "O", "O", "O", "O", "Al", "Al", "Al", "Al", "Al", "Al", "Al", "Al", "O", "O", "O", "O", "O", "O", "O", "O", "O", "O", "O", "O", "Al", "Al", "Al", "Al", "V", "V", "V", "V", "V", "V", "V", "V", "V", "V", "V", "V", "V", "V", "V", "V", "V", "V", "V", "V", "V", "V", "V", "V", "V", "V", "V", "V", "V", "V", "V", "V", "V", "V", "V", "V", "V", "V", "V", "V", "V", "V", "V", "V", "V", "V", "V", "V", "V", "V", "V", "V"], "positions_angstrom": [[4.75, 2.741, 5.5], [2.374, 6.857, 5.5], [4.75, 10.972, 5.5], [2.374, 15.088, 5.5], [3.876, 1.307, 5.658], [1.5, 5.422, 5.658], [3.876, 9.538, 5.658], [1.5, 13.653, 5.658], [1.678, 2.702, 5.659], [4.054, 6.817, 5.659], [1.678, 10.933, 5.659], [4.054, 15.048, 5.659], [1.569, 0.101, 5.658], [3.945, 4.216, 5.658], [1.569, 8.332, 5.658], [3.945, 12.447, 5.658], [4.75, 16.46, 6.536], [2.374, 4.114, 6.536], [4.75, 8.229, 6.536], [2.374, 12.344, 6.536], [2.375, 1.37, 6.803], [4.751, 5.486, 6.803], [2.375, 9.601, 6.803], [4.751, 13.716, 6.803], [3.273, 16.457, 7.804], [0.897, 4.111, 7.804], [3.273, 8.226, 7.804], [0.897, 12.342, 7.804], [3.118, 2.836, 7.804], [0.742, 6.952, 7.804], [3.118, 11.067, 7.804], [0.742, 15.183, 7.804], [0.735, 1.281, 7.804], [3.111, 5.396, 7.804], [0.735, 9.512, 7.804], [3.111, 13.627, 7.804], [0.0, 2.744, 8.661], [2.376, 6.859, 8.661], [0.0, 10.974, 8.661], [2.376, 15.09, 8.661], [-0.013, 0.002, 9.134], [2.371, 4.106, 9.129], [0.014, 8.228, 9.127], [2.38, 12.347, 9.128], [1.452, 2.739, 9.983], [3.883, 6.848, 9.996], [1.499, 10.973, 10.013], [3.84, 15.093, 10.011], [4.002, 4.013, 9.998], [1.654, 8.132, 10.005], [4.022, 12.247, 10.004], [1.624, 16.355, 10.007], [3.972, 1.46, 10.012], [1.657, 5.581, 10.019], [4.044, 9.703, 10.0], [1.63, 13.807, 10.006], [2.325, 1.381, 10.965], [4.779, 5.467, 10.954], [2.418, 9.598, 10.962], [4.739, 13.715, 10.967], [4.701, 2.739, 11.234], [2.43, 6.863, 11.239], [4.787, 10.969, 11.246], [2.351, 15.081, 11.246], [0.831, 1.436, 12.106], [3.33, 5.579, 12.168], [0.946, 9.688, 12.186], [3.25, 13.793, 12.159], [3.006, 0.016, 12.207], [0.661, 4.123, 12.142], [3.127, 8.283, 12.108], [0.688, 12.384, 12.166], [3.121, 2.655, 12.211], [0.906, 6.746, 12.222], [3.242, 10.855, 12.181], [0.784, 14.962, 12.184], [4.726, 16.471, 12.577], [2.338, 4.195, 12.679], [4.793, 8.233, 12.575], [2.388, 12.334, 12.532], [5.842, 9.777, 14.398], [3.488, 8.412, 14.729], [6.131, 7.041, 14.477], [5.518, 12.295, 14.481], [3.344, 10.956, 14.451], [5.436, 14.837, 14.424], [3.179, 13.702, 14.54], [5.178, 17.469, 14.86], [7.63, 16.195, 14.4], [4.744, 19.976, 14.46], [7.422, 18.662, 14.421], [3.995, 22.335, 14.382], [6.761, 21.12, 15.099], [7.184, 9.154, 16.704], [5.024, 7.86, 16.669], [2.849, 6.619, 16.77], [6.896, 11.671, 16.644], [4.658, 10.379, 16.65], [6.591, 14.184, 16.656], [4.371, 12.923, 16.66], [6.318, 16.688, 16.722], [4.089, 15.469, 16.674], [5.912, 19.243, 16.793], [3.71, 17.994, 16.701], [5.393, 21.852, 16.809], [3.371, 20.488, 16.789], [6.02, 9.761, 18.916], [3.827, 8.495, 18.916], [6.386, 7.229, 18.916], [5.655, 12.294, 18.916], [3.462, 11.028, 18.916], [5.289, 14.827, 18.916], [3.096, 13.56, 18.916], [4.924, 17.359, 18.916], [7.483, 16.093, 18.916], [4.558, 19.892, 18.916], [7.117, 18.626, 18.916], [4.193, 22.424, 18.916], [6.752, 21.158, 18.916], [7.3, 9.128, 21.02], [5.107, 7.862, 21.02], [2.913, 6.596, 21.02], [6.934, 11.661, 21.02], [4.741, 10.395, 21.02], [6.569, 14.194, 21.02], [4.376, 12.927, 21.02], [6.203, 16.726, 21.02], [4.01, 15.46, 21.02], [5.838, 19.259, 21.02], [3.644, 17.992, 21.02], [5.472, 21.791, 21.02], [3.279, 20.525, 21.02]]}, "structure_relaxed_by_DFT": {"cell_angstrom": [[4.752, 0.0, 0.0], [0.0, 16.462, 0.0], [0.0, 0.0, 26.52]], "elements": ["Al", "Al", "Al", "Al", "O", "O", "O", "O", "O", "O", "O", "O", "O", "O", "O", "O", "Al", "Al", "Al", "Al", "Al", "Al", "Al", "Al", "O", "O", "O", "O", "O", "O", "O", "O", "O", "O", "O", "O", "Al", "Al", "Al", "Al", "Al", "Al", "Al", "Al", "O", "O", "O", "O", "O", "O", "O", "O", "O", "O", "O", "O", "Al", "Al", "Al", "Al", "Al", "Al", "Al", "Al", "O", "O", "O", "O", "O", "O", "O", "O", "O", "O", "O", "O", "Al", "Al", "Al", "Al", "V", "V", "V", "V", "V", "V", "V", "V", "V", "V", "V", "V", "V", "V", "V", "V", "V", "V", "V", "V", "V", "V", "V", "V", "V", "V", "V", "V", "V", "V", "V", "V", "V", "V", "V", "V", "V", "V", "V", "V", "V", "V", "V", "V", "V", "V", "V", "V", "V", "V", "V", "V"], "positions_angstrom": [[4.75, 2.741, 5.5], [2.374, 6.857, 5.5], [4.75, 10.972, 5.5], [2.374, 15.088, 5.5], [3.876, 1.307, 5.658], [1.5, 5.422, 5.658], [3.876, 9.538, 5.658], [1.5, 13.653, 5.658], [1.678, 2.702, 5.659], [4.054, 6.817, 5.659], [1.678, 10.933, 5.659], [4.054, 15.048, 5.659], [1.569, 0.101, 5.658], [3.945, 4.216, 5.658], [1.569, 8.332, 5.658], [3.945, 12.447, 5.658], [4.75, 16.46, 6.536], [2.374, 4.114, 6.536], [4.75, 8.229, 6.536], [2.374, 12.344, 6.536], [2.375, 1.37, 6.803], [4.751, 5.486, 6.803], [2.375, 9.601, 6.803], [4.751, 13.716, 6.803], [3.273, 16.457, 7.804], [0.897, 4.111, 7.804], [3.273, 8.226, 7.804], [0.897, 12.342, 7.804], [3.118, 2.836, 7.804], [0.742, 6.952, 7.804], [3.118, 11.067, 7.804], [0.742, 15.183, 7.804], [0.735, 1.281, 7.804], [3.111, 5.396, 7.804], [0.735, 9.512, 7.804], [3.111, 13.627, 7.804], [0.0, 2.744, 8.661], [2.376, 6.859, 8.661], [0.0, 10.974, 8.661], [2.376, 15.09, 8.661], [-0.008, 0.003, 9.13], [2.371, 4.112, 9.124], [0.008, 8.228, 9.126], [2.381, 12.349, 9.127], [1.458, 2.746, 9.963], [3.875, 6.843, 9.98], [1.502, 10.972, 10.005], [3.847, 15.098, 10.001], [3.999, 4.016, 9.988], [1.644, 8.132, 9.989], [4.02, 12.245, 9.994], [1.633, 16.354, 9.993], [3.978, 1.466, 9.992], [1.652, 5.588, 10.007], [4.042, 9.711, 9.992], [1.632, 13.813, 9.996], [2.34, 1.382, 10.946], [4.772, 5.476, 10.952], [2.408, 9.594, 10.953], [4.742, 13.718, 10.967], [4.716, 2.749, 11.223], [2.415, 6.863, 11.232], [4.787, 10.972, 11.24], [2.361, 15.087, 11.24], [0.854, 1.44, 12.048], [3.316, 5.573, 12.16], [0.937, 9.684, 12.18], [3.256, 13.79, 12.12], [3.029, 0.017, 12.202], [0.679, 4.145, 12.102], [3.127, 8.285, 12.046], [0.696, 12.386, 12.133], [3.145, 2.643, 12.197], [0.883, 6.775, 12.22], [3.24, 10.872, 12.2], [0.791, 14.982, 12.188], [4.752, 16.514, 12.605], [2.341, 4.173, 12.67], [4.751, 8.255, 12.617], [2.376, 12.368, 12.559], [5.915, 9.784, 14.433], [3.58, 8.358, 14.899], [6.182, 7.036, 14.468], [5.566, 12.214, 14.588], [3.396, 10.886, 14.389], [5.419, 14.756, 14.404], [3.188, 13.672, 14.654], [5.102, 17.319, 15.003], [7.593, 16.115, 14.404], [4.726, 19.886, 14.526], [7.369, 18.581, 14.426], [4.067, 22.301, 14.379], [6.791, 21.066, 15.102], [7.201, 9.146, 16.77], [5.075, 7.834, 16.701], [2.874, 6.57, 16.743], [6.923, 11.627, 16.677], [4.704, 10.357, 16.67], [6.598, 14.117, 16.698], [4.385, 12.872, 16.713], [6.314, 16.62, 16.757], [4.078, 15.391, 16.693], [5.908, 19.216, 16.77], [3.687, 17.946, 16.742], [5.407, 21.809, 16.821], [3.378, 20.453, 16.79], [6.031, 9.722, 18.87], [3.838, 8.456, 18.87], [6.397, 7.189, 18.87], [5.666, 12.254, 18.87], [3.473, 10.988, 18.87], [5.3, 14.787, 18.87], [3.107, 13.521, 18.87], [4.935, 17.32, 18.87], [7.494, 16.053, 18.87], [4.569, 19.852, 18.87], [7.128, 18.586, 18.87], [4.204, 22.385, 18.87], [6.762, 21.118, 18.87], [7.311, 9.089, 20.974], [5.118, 7.822, 20.974], [2.924, 6.556, 20.974], [6.945, 11.621, 20.974], [4.752, 10.355, 20.974], [6.58, 14.154, 20.974], [4.386, 12.888, 20.974], [6.214, 16.686, 20.974], [4.021, 15.42, 20.974], [5.849, 19.219, 20.974], [3.655, 17.953, 20.974], [5.483, 21.752, 20.974], [3.29, 20.485, 20.974]]}, "notes_on_the_results": {"warnings": ["The ceramic's top, from which the height is taken, is at its highest Al, and 0.39 Å above the bare face's. Of the atoms in its outer 1 Å, 4 of 4 Al have risen by 0.28 to 0.39 Å. The rest have kept their heights within 0.1 Å."]}, "run_times": ["search of a film's placings with PET-MAD (132 atoms): 83 s on 16 vCPUs (AMD EPYC).", "r²SCAN+rVV10 relaxation of a slab, 5 runs (52 to 132 atoms): 49 to 427 s each on 16 vCPUs (AMD EPYC, Intel Xeon).", "r²SCAN+rVV10 levels of a slab (132 atoms): 98 s on 16 vCPUs (AMD EPYC)."]}